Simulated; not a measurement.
{"formula": "Bi14O20(SO4)", "space_group": "Cm", "property": "orbital make-up of the electronic states", "method": {"name": "r²SCAN, with Löwdin's projections of the states", "program": "our DFT code", "known_error": "In our tests on 61 crystals, our DFT code and VASP agreed within 0.05 eV on a centre and 1 point on a share nine times in ten, but another choice of orbitals often changes a share by 10 to 60% of itself, and typically moves a centre by 0.1 eV, or by 0.3 for an early metal's d and 0.7 for a metal's p."}, "notes": ["Our DFT code projects the states on free atoms' orbitals, made orthogonal by Löwdin's method, and our own script averages over energy, so counts and shares are approximate.", "A shell's centre is the mean energy of the middle 80% of its filled states, over all its element's atoms, and its marks are the means around their 10% and 90% points. Its count includes its share of the bonds, so a formally empty shell has one too.", "What a shell has below the lowest energy that is counted, as in the 2s bands of N, O and F, is left out, so its count can be short.", "Energies are from the valence-band top, and states are counted down to −12 eV, or −17 for Bi 6s. A shell may have gaps between its marks, so its centre is a mean and needn't be a level. Weight in a distant band can pull a mark far out, and the centre too.", "The shares of the highest filled and the lowest empty state are means over any states that are degenerate with them. Those within 0.3 eV can differ, since a flatter band nearby can outweigh that state.", "The rest of the states lies in shells that aren't named, such as most elements' outer s, or in no orbital, as between the atoms.", "These states are calculated without spin–orbit coupling, which would split Bi 6p.", "The remaining notes are on the crystal's structure and ground state.", "With spin–orbit coupling a gap in r²SCAN is usually too narrow, so it needn't be nearer the real one than the gap without."], "caution": "The crystal's structure or ground state is in some doubt; see the notes after the results.", "values": {"filled_shells": {"Bi 6s": {"electrons_per_atom": 1.7, "centre_eV": -7.94, "lower_mark_eV": -9.9, "upper_mark_eV": -0.7}, "Bi 6p": {"electrons_per_atom": 1.4, "centre_eV": -3.16, "lower_mark_eV": -4.9, "upper_mark_eV": -0.8}, "S 3p": {"electrons_per_atom": 1.2, "centre_eV": -6.34, "lower_mark_eV": -6.7, "upper_mark_eV": -4.3}, "O 2p": {"electrons_per_atom": 5.0, "centre_eV": -2.3, "lower_mark_eV": -5.8, "upper_mark_eV": -0.5}}, "shares_within_0.3_eV_of_the_valence_band_top_percent": {"O 2p": 74, "Bi 6s": 14, "Bi 6p": 10, "the rest": 2}, "shares_within_0.3_eV_of_the_conduction_band_bottom_percent": {"Bi 6p": 70, "O 2p": 10, "Bi 6s": 3, "the rest": 17}, "shares_of_the_highest_filled_state_percent": {"O 2p": 74, "Bi 6s": 15, "Bi 6p": 10, "the rest": 2}, "shares_of_the_lowest_empty_state_percent": {"Bi 6p": 74, "O 2p": 5, "Bi 6s": 1, "the rest": 20}}, "structure": {"cell": {"a": 12.327, "b": 17.25, "c": 8.71, "beta": 134.94}, "sites": [["Bi", "2a", 0, 0, 0], ["Bi", "2a", 0.1094, 0, 0.682], ["Bi", "2a", 0.3404, 0, 0.5667], ["Bi", "2a", 0.7677, 0, 0.106], ["Bi", "4b", 0.0534, 0.1566, 0.3427], ["Bi", "4b", 0.1584, 0.3317, 0.7384], ["Bi", "4b", 0.2538, 0.169, 0.14], ["Bi", "4b", 0.3504, 0.3288, 0.5257], ["Bi", "4b", 0.4469, 0.1702, 0.9328], ["S", "2a", 0.5144, 0, 0.3302], ["O", "2a", 0.3479, 0, 0.1238], ["O", "2a", 0.5294, 0, 0.5165], ["O", "4b", 0.0499, 0.3778, 0.8315], ["O", "4b", 0.0508, 0.1225, 0.8353], ["O", "4b", 0.088, 0.4295, 0.3417], ["O", "4b", 0.1309, 0.2449, 0.1596], ["O", "4b", 0.176, 0.0773, 0.2791], ["O", "4b", 0.2311, 0.0787, 0.6422], ["O", "4b", 0.304, 0.2434, 0.6623], ["O", "4b", 0.2991, 0.2556, 0.0043], ["O", "4b", 0.3718, 0.423, 0.0338], ["O", "4b", 0.427, 0.4219, 0.3909], ["O", "4b", 0.4803, 0.256, 0.5119]], "relaxed_in": "r²SCAN", "starting_structure": "a calculated one from the Materials Project"}, "ground_state": {"method": "r²SCAN", "program": "our DFT code", "energy_above_hull_meV_per_atom": 0, "magnetic_order": "none"}, "notes_on_the_results": {"notes": ["The remaining notes are on the crystal's structure and ground state.", "The ground state's band edges weren't searched for again with spin–orbit coupling, so its gap with that may be too wide.", "Without spin–orbit coupling, a wide gap in r²SCAN of an oxide of Bi is typically within about 10% of the measured edge of absorption."]}, "run_times": {"this_property": ["Our DFT code, r²SCAN single point with density of states (39 atoms, 4×4×4 k-mesh, 7×7×7 k-mesh for the density of states): 3.8 min on 16 vCPUs (AMD EPYC)."]}}